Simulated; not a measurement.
{"formula": "ZrW2Fe9", "space_group": "R-3m", "property": "orbital make-up of the electronic states", "method": {"name": "r²SCAN, with Löwdin's projections of the states", "program": "our DFT code", "known_error": "In our tests on 61 crystals, our DFT code and VASP agreed within 0.05 eV on a centre and 1 point on a share nine times in ten, but another choice of orbitals often changes a share by 10 to 60% of itself, and typically moves a centre by 0.1 eV, or by 0.3 for an early metal's d and 0.7 for a metal's p."}, "notes": ["Our DFT code projects the states on free atoms' orbitals, made orthogonal by Löwdin's method, and our own script averages over energy, so counts and shares are approximate.", "A shell's centre is the mean energy of the middle 80% of its filled states, over all its element's atoms, and its marks are the means around their 10% and 90% points. Its count includes its share of the bonds, so a formally empty shell has one too.", "Energies are from the Fermi level, and states are counted down to −12 eV, or −17 for Zr 4d and W 5d. A shell may have gaps between its marks, so its centre is a mean and needn't be a level. Weight in a distant band can pull a mark far out, and the centre too.", "Densities of states are of both spins, and are converged to about 5%, except beside narrow peaks and in dips. Those at the Fermi level are averaged over about 0.1 eV, so beside a steep edge they take in its tail.", "The rest of the states lies in shells that aren't named, such as most elements' outer s, or in no orbital, as between the atoms. Most metals' empty p shells aren't projected on, so their neighbours' counts and shares take in part of that weight.", "These states are calculated without spin–orbit coupling, which would split W 5d.", "The remaining notes are on the crystal's structure and ground state.", "r²SCAN puts the magnetic metals Cr, Fe and Co too low in energy beside many of their compounds, so one that has been made can seem unstable, most of all where that element is among its competing phases.", "r²SCAN can give a metal moments that are too large, or that the real one lacks, and can choose the wrong order."], "values": {"filled_shells": {"Zr 4d": {"electrons_per_atom": 3.1, "centre_eV": -2.55, "lower_mark_eV": -4.9, "upper_mark_eV": -0.9}, "W 5d": {"electrons_per_atom": 5.1, "centre_eV": -2.58, "lower_mark_eV": -5.0, "upper_mark_eV": -0.5}, "Fe 3d": {"electrons_per_atom": 6.8, "centre_eV": -2.66, "lower_mark_eV": -4.7, "upper_mark_eV": -0.9}}, "states_at_the_fermi_level_per_eV_per_atom": 0.56, "mean_states_per_eV_per_atom_in_ranges_from_the_fermi_level": {"−1.5 to 0 eV": 1.09, "−0.3 to 0 eV": 0.57, "0 to 0.3 eV": 0.73, "0 to 1.5 eV": 0.82}, "shares_at_the_fermi_level_percent": {"Fe 3d": 56, "W 5d": 25, "Zr 4d": 5, "the rest": 14}, "states_at_the_fermi_level_per_eV_per_atom_of_its_element": {"Zr 4d": 0.36, "W 5d": 0.85, "Fe 3d": 0.42}}, "structure": {"cell": {"a": 4.823, "c": 23.607}, "sites": [["Zr", "3a", 0, 0, 0], ["W", "6c", 0, 0, 0.148], ["Fe", "3b", 0, 0, 0.5], ["Fe", "6c", 0, 0, 0.3331], ["Fe", "18h", 0.1654, 0.8346, 0.2479]], "relaxed_in": "r²SCAN", "starting_structure": "a calculated one from the Alexandria database"}, "ground_state": {"method": "r²SCAN", "program": "our DFT code", "energy_above_hull_meV_per_atom": 131, "magnetic_order": "ferromagnetic"}, "notes_on_the_results": {"notes": ["Within 1.5 eV of the Fermi level the density of states, per eV and atom and averaged over about 0.1 eV, is highest (1.64) at −1.20 eV. Within 1.5 eV of the Fermi level it is lowest (0.55) at −0.05 eV."]}, "run_times": {"this_property": ["Our DFT code, r²SCAN single point with density of states (12 atoms, 9×9×9 k-mesh, 16×16×16 k-mesh for the density of states, spin-polarised): 1.8 min on 16 vCPUs (AMD EPYC)."]}}